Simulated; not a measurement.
{"formula": "Sr3WN4", "space_group": "Pmn2_1", "property": "Pockels effect", "method": {"name": "r²SCAN perturbation theory for χ⁽²⁾, the Raman tensors, the Born charges and the vibrations at Γ, in a clamped cell at 0 K and at low optical frequency", "program": "The DFT code, with our own scripts for combining those by Veithen, Gonze and Ghosez's formula", "known_error": "In our tests on ten bulk crystals with gaps over 1.5 eV in r²SCAN, a main entry was typically 16% from the measured one and 0.6 to 1.3 times it, but three or four times off against films of AlN and GaN, and other entries were rougher."}, "notes": ["r is in Voigt's notation, with x, y and z along a, b and c. Symmetry gives the entries that aren't listed, and all change sign in the inverted crystal.", "Each largest value is over all polarisations of the light and directions of the field. The field's sense, which isn't given, is the one that makes r positive, and its parts' signs follow that.", "A field E changes the refractive index n by −n³rE/2.", "The values leave out spin–orbit coupling.", "The remaining notes are on the crystal's structure and ground state.", "The gap in r²SCAN is typically 20 to 30% too narrow, by our tests."], "caution": "The crystal's structure or ground state is in some doubt; see the notes after the results.", "structure": {"cell": {"a": 7.922, "b": 6.885, "c": 5.69}, "sites": [["Sr", "2a", 0, 0.1437, 0], ["Sr", "4b", 0.2433, 0.3255, 0.4989], ["W", "2a", 0, 0.821, 0.4662], ["N", "2a", 0, 0.0878, 0.5459], ["N", "2a", 0, 0.8161, 0.142], ["N", "4b", 0.2023, 0.692, 0.5525]], "relaxed_in": "r²SCAN", "starting_structure": "a calculated one from the Open Quantum Materials Database"}, "values": {"largest_r_pm_per_V": 5.01, "largest_n3r_pm_per_V": 50.4, "largest_n3r_over_the_permittivity_along_the_field_pm_per_V": 4.29, "of_the_largest_r": {"light_polarised": "along c", "field": "along c", "electrons_part_pm_per_V": 1.85, "ions_part_pm_per_V": 3.15, "clamped_permittivity_along_the_field": 11.7, "vibrations_that_give_most": [{"frequency_cm-1": 139, "part_pm_per_V": 2.05, "kinetic_energy": "68% on Sr and 25% on W"}, {"frequency_cm-1": 199, "part_pm_per_V": 0.67, "kinetic_energy": "91% on Sr"}, {"frequency_cm-1": 146, "part_pm_per_V": 0.6, "kinetic_energy": "85% on Sr and 13% on W"}]}, "r_pm_per_V": {"r33": 5.01, "r23": -2.16, "r13": -2.06, "r51": -1.58, "r42": -1.22}, "electrons_parts_pm_per_V": {"r33": 1.85, "r23": -1.08, "r13": -1.1, "r51": -1.09, "r42": -1.06}, "ions_parts_pm_per_V": {"r33": 3.15, "r23": -1.08, "r13": -0.96, "r51": -0.49, "r42": -0.16}, "refractive_indices_for_light_polarised": {"along a": 2.153, "along b": 2.134, "along c": 2.158}}, "ground_state": {"method": "r²SCAN", "program": "dft", "energy_above_hull_meV_per_atom": 49, "magnetic_order": "none"}, "notes_on_the_results": {"notes": ["The electrons' response keeps r²SCAN's own gap, which is about 2.5 eV on its k-mesh, though a mesh can miss the band edges. The cell is clamped, as above its acoustic resonances, so the part that a piezoelectric strain adds is left out.", "The product n³r is largest for about the same light and field as r.", "The ratio of n³r to the clamped permittivity along the field is largest for about the same light and field as r.", "The remaining notes are on the crystal's structure and ground state.", "The crystal lies 49 meV per atom above another structure of this formula, one built by analogy with a form of Sr₃MoN₄, in space group C2/c."]}, "run_times": {"this_property": ["r²SCAN DFPT Raman tensors and χ⁽²⁾ with their ground state (16 atoms, 48 k-points, further k-points of its own for the field's response): 2.3 min on 16 vCPUs (AMD EPYC).", "r²SCAN DFPT Γ-point phonons, permittivity and Born charges with their ground state (16 atoms, 48 k-points, further k-points of its own for the field's response): 57 s on 16 vCPUs (AMD EPYC).", "Together these used 52 vCPU-minutes."]}}